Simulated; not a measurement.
{"formula": "CeCmZr2O7", "space_group": "Imma", "property": "effective masses", "method": {"name": "r²SCAN+U without spin–orbit coupling or phonons, as the bare bands' conductivity masses, averaged over each edge's carriers at 300 K", "program": "The DFT code and BoltzTraP2 26.3.1"}, "notes": ["A carrier's mass is the harmonic mean over directions.", "The distance to the next band is the least at one k-point, among the states within 0.1 eV of the edge.", "The moments are held in their order, which a real crystal may have lost at 300 K. Another order, even of nearly the same energy, can halve or double a heavy mass.", "Values are capped at 50 mₑ. A heavier mass is only rough, and the interpolation's noise can make it far too light.", "These masses can depend strongly on the U, and with the same U two codes differed by a quarter in one of our tests. Real carriers in such a crystal may hop as small polarons, which are left out.", "In reality an actinide's 5f bands are much changed by spin–orbit coupling and by correlation, which are left out, so the figures for any edge that is made of them are only a rough guide.", "The remaining notes are on the crystal's structure and ground state.", "Nearly all the compounds of Cm from which the hull is built are copies of like elements' compounds, so a missing competing phase is likelier than usual.", "In our tests on UO₂, CeO₂ and CeF₃, the gap in r²SCAN+U was about 1 to 3 eV too narrow (against the measured gaps in Chen and Kaltsoyannis, J. Phys. Chem. C 126, 11426, 2022; Lukens et al., Chemical Science, 2023; and Itoh et al., Journal of Luminescence, 2009).", "r²SCAN+U can choose the wrong magnetic order, or give one to a crystal that really has none."], "caution": "Some of these results are doubtful; see the notes after them.", "values": {"electron_mass_mₑ": 0.79, "electron_masses_by_direction_mₑ": {"along b": 0.74, "along c": 0.81, "along a": 0.82}, "electron_density_of_states_mass_mₑ": 0.74, "effective_density_of_conduction_states_at_300_K_per_cm3": 1.6e+19, "conduction_bottom_at": "Γ", "distance_to_the_next_conduction_band_of_its_spin_eV": 0.51, "hole_mass_mₑ": "over 50", "hole_masses_by_direction_mₑ": {"along a": 27, "along c": "over 50", "along b": "over 50"}, "hole_density_of_states_mass_mₑ": 20, "effective_density_of_valence_states_at_300_K_per_cm3": 2.3e+21, "valence_top_at": "Γ", "distance_to_the_next_valence_band_of_its_spin_eV": 1.83}, "structure": {"cell": {"a": 7.593, "b": 7.564, "c": 10.711}, "sites": [["Ce", "4a", 0, 0, 0], ["Cm", "4c", 0.25, 0.25, 0.25], ["Zr", "4b", 0, 0, 0.5], ["Zr", "4d", 0.25, 0.25, 0.75], ["O", "4e", 0, 0.25, 0.1271], ["O", "4e", 0, 0.25, 0.4155], ["O", "4e", 0, 0.25, 0.8339], ["O", "16j", 0.2079, 0.0402, 0.6257]], "relaxed_in": "r²SCAN+U (U = 1 eV on Ce)", "starting_structure": "a guess, made by putting other elements into another crystal's structure, with its cell estimated from like compounds, by learned potentials and a fit to DFT's volumes"}, "ground_state": {"method": "r²SCAN+U", "program": "dft", "energy_above_hull_meV_per_atom": 0, "magnetic_order": "antiferromagnetic", "kind_of_order_is_decided_in_this_method": false}, "notes_on_the_results": {"notes": ["Holes, whose edge lies at Γ: 27.0 mₑ along a, 250 along c and 400 along b, with a harmonic mean of 69. Their density-of-states mass, with all bands and valleys, is 20.4 mₑ. At the edge's own wavevector, the next band of its spin lies 2.06 eV lower. Among the states within 0.1 eV of the edge, that vertical distance falls to about 1.83 eV.", "The gap of these bands, 1.44 eV, is well under HSE06's, 2.93, so their edges may be other states than the real ones, or have other shapes.", "The conduction band may be cerium's 4f, which r²SCAN misplaces.", "The remaining notes are on the crystal's structure and ground state.", "The magnetic order is undecided, since the lowest states are too close to rank with confidence."], "on_the_method": {"known_error": "We have no test on magnets or on bands as narrow as its holes', whose masses depend strongly on the functional and the U, and whose real carriers often hop as small polarons."}}, "run_times": {"this_property": ["r²SCAN+U single point with band energies, 5 runs (22 atoms, 5×5×5 k-mesh, spin-polarised): from 3.4 min (bands at 244 k-points) to 7.2 min (bands at 320 k-points) on 16 vCPUs (Intel Xeon), summing to 25 min.", "BoltzTraP2, band interpolation and Boltzmann transport (22 atoms, 6 bands, 506 irreducible k-points): 7 s on 4 vCPUs (AMD EPYC).", "Together these used 6.8 vCPU-hours."]}}